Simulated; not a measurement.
{"formula": "K3Si(NO3)F6", "space_group": "P6_3/mmc", "property": "relaxed structure and formation energy", "method": {"name": "r²SCAN", "program": "dft", "known_error": "On oxides and halides in our tests, it missed measured formation enthalpies by 0.07 eV per atom and volumes by 1% on average. Its competing phases and elements may have used one too. Put on one zero, their energies agreed within 0.13 meV per atom in nine of ten, but about one magnetic run in fifty ended in another state."}, "notes": ["A learned potential took the relaxation's first steps, and DFT finished it. No distortion of lower symmetry was looked for, except any that an order of spins or orbitals brings, so the crystal may be unstable against one.", "The hull is built from a list of measured and predicted phases of these elements, in the same method. Most of those were relaxed by a learned potential and then loosely by DFT, which in a few left the potential's cell as it was.", "A label such as K1 counts that element's sites, in the structure's order.", "Our list of phases has no other structure of this formula, so none was compared.", "The gap in r²SCAN is typically 20 to 30% too narrow, by our tests."], "values": {"formation_energy_eV_per_atom": -2.58, "energy_above_hull_meV_per_atom": 0, "cohesive_energy_eV_per_atom": 4.42, "band_gap_eV": 4.07, "gap_is_direct": true, "least_direct_gap_eV": 4.07, "density_g_per_cm3": 2.76, "volume_Å3_per_atom": 13.79, "magnetic_order": "none", "dimensions_of_bonding": 3, "is_polar": false, "nearest_neighbours_Å": {"N–O": 1.25, "Si–F": 1.69, "K–F": 2.82, "K–O": 2.82}, "neighbours": {"K1": "6 O at 2.82 Å and 6 F at 2.94 Å [distorted KO₆F₆ anticuboctahedron]", "K2": "9 F (6 at 2.82 and 3 at 2.92 Å) and 3 O at 3.02 Å [KF₉O₃ cuboctahedron]", "Si": "6 F at 1.69 Å [SiF₆ octahedron]", "N": "3 O at 1.25 Å", "O": "1 N at 1.25 Å and 4 K (2 at 2.82 and 2 at 3.02 Å)", "F": "1 Si at 1.69 Å and 4 K (2 at 2.82, 1 at 2.92 and 1 at 2.94 Å)"}, "shortest_distances_of_other_pairs_Å": {"K–N": 3.23, "K–Si": 3.47, "K–K": 3.95}, "lowest_mixture_of_other_formulas": [{"formula": "K2SiF6", "space_group": "P6_3mc", "share_of_atoms": 0.643, "formation_energy_eV_per_atom": -3.418, "structure_is_from": "the Materials Project"}, {"formula": "KNO3", "space_group": "Pnma", "share_of_atoms": 0.357, "formation_energy_eV_per_atom": -1.059, "structure_is_from": "the Materials Project"}], "energy_above_that_mixture_meV_per_atom": -5}, "structure": {"cell": {"a": 5.588, "c": 14.282}, "sites": [["K", "2b", 0, 0, 0.25], ["K", "4f", "1/3", "2/3", 0.5902], ["Si", "2a", 0, 0, 0], ["N", "2c", "1/3", "2/3", 0.25], ["O", "6h", 0.4629, 0.9258, 0.25], ["F", "12k", 0.1431, 0.2862, 0.0684]], "relaxed_in": "r²SCAN", "before_relaxation": {"source": "a calculated one from the Materials Project", "space_group": "P6_3/mmc", "cell": {"a": 5.722, "c": 14.89}, "sites": [["K", "2b", 0, 0, 0.25], ["K", "4f", "1/3", "2/3", 0.588], ["Si", "2a", 0, 0, 0], ["N", "2c", "1/3", "2/3", 0.25], ["O", "6h", 0.4615, 0.923, 0.25], ["F", "12k", 0.1416, 0.2832, 0.0666]]}}, "notes_on_the_results": {"notes": ["The formation energy is relative to bcc K, diamond Si, N₂ molecules, O₂ molecules and F₂ molecules.", "The relaxed crystal is itself among the listed phases, one from the Materials Project, and the Materials Project or the COD lists a sample in its space group.", "No moments survive from a start with parallel spins.", "The band gap is direct, at Γ."]}, "run_times": {"relaxation_and_ground_state": ["The learned potential PET-MAD, first guess at the structure, which DFT may not use (28 atoms): 12 s on 4 vCPUs (AMD EPYC).", "r²SCAN single point, 2 runs (28 atoms): 17 s (147 k-points) and 25 s (32 k-points, spin-polarised) on 4 vCPUs (AMD EPYC).", "r²SCAN relaxation (28 atoms, 32 k-points, 5 steps): 12 s on 16 vCPUs (AMD EPYC).", "r²SCAN single point with band energies (28 atoms, 32 k-points, bands at 38 k-points): 10 s on 16 vCPUs (AMD EPYC).", "r²SCAN single point with band energies (28 atoms, 32 k-points, bands at 3 k-points): 13 s on 4 vCPUs (AMD EPYC).", "Together these used 10 vCPU-minutes."]}}